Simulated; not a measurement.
{"material": "amorphous Al₀.₆Si₀.₄O₁.₇ on GaAs", "family": "amorphous insulators on silicon, germanium and other cubic channels", "design": {"channel": "GaAs", "host": "Al", "guest": "Si", "share": 0.4, "nitrogen": 0}, "what": "one periodic stack of amorphous Al₀.₆Si₀.₄O₁.₇ and GaAs(001), with two interfaces", "formula": "Al34Ga48As40O109Si23", "method": "A stack is periodic, with two abrupt interfaces on GaAs(001), and has no native oxide, interlayer, hydrogen or fixed charge. Both of the channel's faces end in Ga. The insulator has just enough extra anions to take the electrons of the faces' cut bonds. The insulator was melted and quenched between the faces by the learned potential PET-MAD, with every mass set to 25 u, under restraints that keep the channel whole, its back bonds free of anions, the anions apart and the film unpolarised. Then r²SCAN relaxed it for up to about eight steps at one k-point, with the channel's inner planes held, and lined up the two sides by the potentials at their atoms. The insulator's edges are medians over 6 cells of the glass alone, which PET-MAD quenched and r²SCAN relaxed. They are from PBE0 with 1/ε∞ of exact exchange, in one snapshot of PET-MAD's zero-point and 300 K vibrations. The channel's edges are HSE06's at r²SCAN's lattice, with the valence edge raised as spin–orbit coupling raises r²SCAN's. The code is our DFT code, but for the channel's lattice and spin–orbit shift and the glass's ε∞, which are VASP's.", "check_against_measurements": {"summary": "This method failed its check, against internal photoemission from one group on 12 channels and photoemission from seven groups on silicon. Between channels, a change in the insulator's conduction edge over the channel's valence edge was 0.68 eV off (root mean square), where 0.5 was allowed and predicting no change gives 0.70. A change of insulator was 0.69 eV off for electrons, against 0.64, and 0.87 for holes, against 0.92. Without silica, both were about twice as far off as predicting no change. Against internal photoemission, the conduction edges of insulators other than silica lay 0.5 eV too low on silicon, on average, and 0.5 eV too high on germanium. Barriers for holes were 0.7 eV too high on average, and Al₂O₃'s and HfO₂'s on silicon 0.9 to 2.3 eV too high. Nine of the alloy channels weren't compared, SiGe among them. The channel's gap, which the barrier for electrons subtracts, is unchecked, as are the density, the permittivity and the bonds.", "properties": {}}, "caveats": ["The potential feels no long-range field, and it sets where the ions near the interface end up, and so the interface's dipole. Melting eight pairs again in r²SCAN moved their mean barriers by up to 0.7 eV, and the standard errors leave that out.", "A stack has a gap if r²SCAN gives it over 0.3 eV at its one k-point. The others are averaged in, and the mean is unsound if they are the majority.", "By our own rule, a cell is partly crystallised if its cations' strongest Bragg peak is over half a perfect crystal's. Glassy ones have 0.15 to 0.4 of it, and some lie between.", "The hybrid's gaps of these glasses can miss those of real films by about 2 eV either way. Silica's is 9.9 eV against a measured 8.9 (Afanas'ev and Stesmans, 2000)."], "against_photoemission": "This very pair wasn't compared. In the check's Al₂O₃ on GaAs, the insulator's conduction edge over the channel's valence edge is 0.12 eV below one group's measured value, and the barrier for holes is 1.19 eV above what follows from that group's gap of the insulator. This design may miss by another amount.", "this_stack": {"electron_barrier_ev": 3.401, "hole_barrier_ev": 3.504, "r2scan_gap_at_one_k_point_ev": 1.612}, "mean_of_all_stacks": {"electron_barrier_ev": 2.93, "hole_barrier_ev": 3.979, "percent_with_a_gap": 100.0}, "partly_crystallised": false, "strongest_bragg_peak_of_the_cations": 0.16, "mean_atom_of_the_channel_faces": {"bonds_to_insulator_anions": 2.0, "bonds_to_insulator_cations": 0.312, "bonds_along_the_face": 0.0, "share_with_under_four_bonds": 0.0}, "largest_force_left_ev_angstrom": 0.114, "quench_ps": 13.8, "structure_from_learned_potential": {"lattice_angstrom": [[11.336, 0.0, 0.0], [0.0, 11.336, 0.0], [0.0, 0.0, 32.791]], "sites_fractional": [["Ga", 0.9517, 0.9624, 0.4355], ["Ga", 0.236, 0.2459, 0.4304], ["Ga", 0.9747, 0.4647, 0.4238], ["Ga", 0.2709, 0.7306, 0.4363], ["Ga", 0.5486, 0.0227, 0.4319], ["Ga", 0.7457, 0.2603, 0.4288], ["Ga", 0.5384, 0.5572, 0.4371], ["Ga", 0.7439, 0.7651, 0.4283], ["As", 0.1285, 0.3739, 0.3836], ["As", 0.3841, 0.1265, 0.3943], ["As", 0.1257, 0.8679, 0.3988], ["As", 0.3878, 0.6247, 0.3883], ["As", 0.6231, 0.3947, 0.3909], ["As", 0.8741, 0.1216, 0.3896], ["As", 0.6289, 0.8845, 0.3826], ["As", 0.87, 0.6243, 0.3901], ["Ga", 0.9987, 0.2439, 0.3452], ["Ga", 0.2523, 0.9998, 0.3505], ["Ga", 0.0043, 0.749, 0.3488], ["Ga", 0.2529, 0.5022, 0.3442], ["Ga", 0.4996, 0.2557, 0.3483], ["Ga", 0.7562, 0.0075, 0.3431], ["Ga", 0.5022, 0.7561, 0.3438], ["Ga", 0.751, 0.5014, 0.3449], ["As", 0.125, 0.125, 0.3025], ["As", 0.375, 0.375, 0.3025], ["As", 0.125, 0.625, 0.3025], ["As", 0.375, 0.875, 0.3025], ["As", 0.625, 0.125, 0.3025], ["As", 0.875, 0.375, 0.3025], ["As", 0.625, 0.625, 0.3025], ["As", 0.875, 0.875, 0.3025], ["Ga", 0.0, 0.0, 0.2593], ["Ga", 0.25, 0.25, 0.2593], ["Ga", 0.0, 0.5, 0.2593], ["Ga", 0.25, 0.75, 0.2593], ["Ga", 0.5, 0.0, 0.2593], ["Ga", 0.75, 0.25, 0.2593], ["Ga", 0.5, 0.5, 0.2593], ["Ga", 0.75, 0.75, 0.2593], ["As", 0.125, 0.375, 0.2161], ["As", 0.375, 0.125, 0.2161], ["As", 0.125, 0.875, 0.2161], ["As", 0.375, 0.625, 0.2161], ["As", 0.625, 0.375, 0.2161], ["As", 0.875, 0.125, 0.2161], ["As", 0.625, 0.875, 0.2161], ["As", 0.875, 0.625, 0.2161], ["Ga", 0.0, 0.25, 0.1729], ["Ga", 0.25, 0.0, 0.1729], ["Ga", 0.0, 0.75, 0.1729], ["Ga", 0.25, 0.5, 0.1729], ["Ga", 0.5, 0.25, 0.1729], ["Ga", 0.75, 0.0, 0.1729], ["Ga", 0.5, 0.75, 0.1729], ["Ga", 0.75, 0.5, 0.1729], ["As", 0.125, 0.125, 0.1296], ["As", 0.375, 0.375, 0.1296], ["As", 0.125, 0.625, 0.1296], ["As", 0.375, 0.875, 0.1296], ["As", 0.625, 0.125, 0.1296], ["As", 0.875, 0.375, 0.1296], ["As", 0.625, 0.625, 0.1296], ["As", 0.875, 0.875, 0.1296], ["Ga", 0.9951, 0.0022, 0.0865], ["Ga", 0.2591, 0.2491, 0.0868], ["Ga", 0.0023, 0.4971, 0.0914], ["Ga", 0.25, 0.757, 0.0836], ["Ga", 0.4971, 0.0037, 0.0832], ["Ga", 0.7514, 0.252, 0.0862], ["Ga", 0.4953, 0.5005, 0.0846], ["Ga", 0.7437, 0.758, 0.0866], ["As", 0.1315, 0.3822, 0.0511], ["As", 0.3859, 0.1418, 0.0374], ["As", 0.1209, 0.8922, 0.0406], ["As", 0.3773, 0.6296, 0.039], ["As", 0.6294, 0.374, 0.0402], ["As", 0.8724, 0.1276, 0.0418], ["As", 0.624, 0.88, 0.0389], ["As", 0.8776, 0.6225, 0.0515], ["Ga", 0.0215, 0.2458, 0.0081], ["Ga", 0.2392, 0.0379, 0.9963], ["Ga", 0.0039, 0.7354, 0.0089], ["Ga", 0.2159, 0.5258, 0.0023], ["Ga", 0.5454, 0.2372, 0.9887], ["Ga", 0.7372, 0.02, 0.9953], ["Ga", 0.528, 0.7297, 0.994], ["Ga", 0.7494, 0.5195, 0.0053], ["O", 0.3792, 0.2765, 0.6933], ["O", 0.915, 0.8099, 0.8307], ["O", 0.5602, 0.2986, 0.7425], ["Al", 0.3637, 0.031, 0.6777], ["O", 0.3817, 0.7714, 0.4832], ["Al", 0.6057, 0.1704, 0.5063], ["O", 0.9942, 0.9137, 0.6217], ["O", 0.4856, 0.4959, 0.4841], ["O", 0.4273, 0.7115, 0.9445], ["Al", 0.673, 0.0516, 0.8351], ["Al", 0.6886, 0.1296, 0.5872], ["O", 0.6326, 0.7144, 0.6838], ["O", 0.8204, 0.9796, 0.9499], ["Al", 0.3009, 0.5538, 0.7117], ["O", 0.0533, 0.4613, 0.4739], ["Al", 0.4468, 0.0052, 0.7725], ["O", 0.2831, 0.0209, 0.7895], ["O", 0.3939, 0.6415, 0.5494], ["O", 0.1134, 0.1466, 0.4424], ["O", 0.586, 0.2429, 0.5962], ["O", 0.99, 0.0736, 0.564], ["O", 0.0326, 0.373, 0.9711], ["O", 0.5903, 0.3586, 0.6647], ["O", 0.7065, 0.375, 0.8763], ["Si", 0.2526, 0.2837, 0.7171], ["O", 0.8097, 0.0261, 0.816], ["O", 0.3909, 0.8882, 0.5652], ["O", 0.4394, 0.1099, 0.9129], ["O", 0.8411, 0.8617, 0.4552], ["Al", 0.6021, 0.4361, 0.9057], ["Si", 0.1744, 0.921, 0.792], ["O", 0.2813, 0.8994, 0.6802], ["O", 0.5748, 0.9476, 0.8582], ["O", 0.5227, 0.9006, 0.936], ["O", 0.7932, 0.0771, 0.6187], ["Al", 0.7624, 0.6475, 0.9351], ["Al", 0.6065, 0.3983, 0.6131], ["O", 0.0069, 0.2397, 0.5083], ["O", 0.7985, 0.7613, 0.8965], ["O", 0.2722, 0.5816, 0.7623], ["Si", 0.1646, 0.649, 0.7842], ["O", 0.3192, 0.4753, 0.6141], ["O", 0.9833, 0.2912, 0.6845], ["Al", 0.9423, 0.3708, 0.4983], ["O", 0.0812, 0.1228, 0.6356], ["O", 0.1116, 0.5937, 0.8255], ["Si", 0.2292, 0.3876, 0.5911], ["O", 0.3944, 0.0903, 0.6312], ["O", 0.061, 0.8201, 0.912], ["Si", 0.0366, 0.1625, 0.6799], ["O", 0.2632, 0.7611, 0.6172], ["O", 0.1066, 0.2103, 0.8256], ["O", 0.8956, 0.4451, 0.5388], ["O", 0.5102, 0.4308, 0.562], ["O", 0.6419, 0.1476, 0.4528], ["Si", 0.5005, 0.3508, 0.7014], ["O", 0.2064, 0.0661, 0.8993], ["O", 0.6959, 0.9506, 0.6804], ["Si", 0.7843, 0.0204, 0.7121], ["Al", 0.9816, 0.546, 0.8474], ["O", 0.9475, 0.3939, 0.8342], ["Si", 0.5499, 0.8245, 0.8322], ["Al", 0.1562, 0.305, 0.9426], ["O", 0.9781, 0.0253, 0.4882], ["O", 0.3871, 0.6801, 0.6817], ["O", 0.1863, 0.6701, 0.688], ["Al", 0.7498, 0.777, 0.5662], ["O", 0.7231, 0.1378, 0.7284], ["O", 0.6736, 0.6572, 0.9823], ["O", 0.5681, 0.0289, 0.5792], ["O", 0.5486, 0.9531, 0.4814], ["Al", 0.9758, 0.9098, 0.7233], ["O", 0.5225, 0.3485, 0.9458], ["Al", 0.1947, 0.459, 0.4954], ["Al", 0.5723, 0.0352, 0.9146], ["O", 0.8389, 0.5977, 0.839], ["Si", 0.7907, 0.517, 0.5587], ["Si", 0.5773, 0.4432, 0.5178], ["O", 0.2592, 0.4312, 0.9589], ["O", 0.1041, 0.9475, 0.8358], ["O", 0.0575, 0.3203, 0.899], ["Al", 0.9343, 0.9603, 0.8352], ["Si", 0.386, 0.8563, 0.9345], ["O", 0.8143, 0.4979, 0.9522], ["Si", 0.0433, 0.6622, 0.7027], ["O", 0.2084, 0.7784, 0.5397], ["O", 0.8326, 0.9202, 0.7413], ["O", 0.2878, 0.2739, 0.9126], ["Al", 0.3793, 0.3911, 0.9282], ["O", 0.308, 0.2651, 0.5761], ["Si", 0.5224, 0.8962, 0.5822], ["Si", 0.8044, 0.7333, 0.8445], ["O", 0.621, 0.1076, 0.9675], ["O", 0.0531, 0.6505, 0.752], ["O", 0.4558, 0.4921, 0.7071], ["Si", 0.0818, 0.1324, 0.4909], ["Al", 0.8506, 0.9401, 0.6099], ["O", 0.6833, 0.5364, 0.5244], ["Al", 0.0641, 0.4137, 0.6679], ["Al", 0.9017, 0.8704, 0.9212], ["Al", 0.0413, 0.6724, 0.931], ["O", 0.2385, 0.6103, 0.4831], ["O", 0.9294, 0.9957, 0.8883], ["O", 0.6325, 0.3214, 0.5026], ["O", 0.4773, 0.728, 0.8573], ["Al", 0.8383, 0.1196, 0.9076], ["O", 0.271, 0.2726, 0.7649], ["O", 0.1696, 0.171, 0.7028], ["O", 0.2746, 0.3258, 0.4805], ["O", 0.6807, 0.7682, 0.824], ["O", 0.7524, 0.8185, 0.6203], ["O", 0.1145, 0.6396, 0.9779], ["O", 0.1915, 0.973, 0.587], ["Al", 0.5243, 0.6087, 0.6744], ["O", 0.3025, 0.8519, 0.8949], ["O", 0.6127, 0.7037, 0.459], ["O", 0.5341, 0.8492, 0.6289], ["O", 0.7428, 0.4445, 0.5971], ["O", 0.2034, 0.4167, 0.7015], ["O", 0.1968, 0.4436, 0.5469], ["O", 0.9965, 0.5521, 0.9022], ["O", 0.9879, 0.7877, 0.6928], ["O", 0.8267, 0.9067, 0.5552], ["Si", 0.0644, 0.0223, 0.6015], ["O", 0.8901, 0.208, 0.861], ["Al", 0.7966, 0.3236, 0.839], ["O", 0.9983, 0.5477, 0.6794], ["Al", 0.2453, 0.1784, 0.8048], ["O", 0.2135, 0.7853, 0.7918], ["Al", 0.1651, 0.9206, 0.8873], ["O", 0.1185, 0.3723, 0.6204], ["O", 0.1466, 0.1725, 0.9769], ["Al", 0.4297, 0.5433, 0.5875], ["O", 0.9104, 0.7363, 0.9586], ["O", 0.6342, 0.59, 0.9093], ["Si", 0.2795, 0.7656, 0.6663], ["O", 0.0812, 0.952, 0.7574], ["O", 0.8581, 0.2424, 0.9401], ["O", 0.4392, 0.0421, 0.7222], ["O", 0.729, 0.2708, 0.7963], ["O", 0.2059, 0.1128, 0.5134], ["O", 0.691, 0.1066, 0.8871], ["O", 0.3473, 0.1799, 0.8436], ["Si", 0.2576, 0.8523, 0.5792], ["Si", 0.0161, 0.2757, 0.854], ["O", 0.5401, 0.557, 0.6245], ["O", 0.7393, 0.1245, 0.5339], ["O", 0.4459, 0.4897, 0.8945], ["O", 0.4888, 0.8692, 0.7909], ["Al", 0.4889, 0.6413, 0.8989], ["Al", 0.4466, 0.1668, 0.5891], ["Si", 0.3046, 0.6947, 0.5176], ["Al", 0.3097, 0.2219, 0.5227], ["Si", 0.6475, 0.2051, 0.7638], ["Al", 0.8754, 0.0379, 0.5315], ["O", 0.9376, 0.0572, 0.6966], ["O", 0.4567, 0.1684, 0.5288], ["O", 0.8279, 0.6521, 0.5656], ["O", 0.5747, 0.1028, 0.7917], ["Al", 0.9197, 0.3841, 0.9341], ["O", 0.3105, 0.9116, 0.9717], ["Si", 0.3213, 0.146, 0.89], ["O", 0.8618, 0.3626, 0.4508], ["Al", 0.5375, 0.8064, 0.4936], ["Si", 0.6541, 0.8302, 0.6575], ["O", 0.5979, 0.8077, 0.5483]]}, "structure_after_r2scan": {"lattice_angstrom": [[11.336, 0.0, 0.0], [0.0, 11.336, 0.0], [0.0, 0.0, 32.791]], "sites_fractional": [["Ga", 0.9458, 0.9563, 0.4353], ["Ga", 0.2298, 0.239, 0.4302], ["Ga", 0.9696, 0.4581, 0.4244], ["Ga", 0.2663, 0.7272, 0.4365], ["Ga", 0.5436, 0.0153, 0.4311], ["Ga", 0.7406, 0.2537, 0.4299], ["Ga", 0.534, 0.5521, 0.4375], ["Ga", 0.7395, 0.7586, 0.4285], ["As", 0.1252, 0.3708, 0.3841], ["As", 0.3809, 0.1234, 0.3944], ["As", 0.1218, 0.8644, 0.3994], ["As", 0.3839, 0.6215, 0.3886], ["As", 0.6207, 0.3906, 0.3915], ["As", 0.8709, 0.118, 0.39], ["As", 0.626, 0.8791, 0.3823], ["As", 0.8677, 0.6196, 0.391], ["Ga", 0.9955, 0.2409, 0.3453], ["Ga", 0.2505, 0.9982, 0.3503], ["Ga", 0.0017, 0.7463, 0.3489], ["Ga", 0.2504, 0.4998, 0.3445], ["Ga", 0.498, 0.2534, 0.3484], ["Ga", 0.7534, 0.0044, 0.3432], ["Ga", 0.4984, 0.752, 0.3438], ["Ga", 0.7484, 0.4984, 0.3452], ["As", 0.125, 0.125, 0.3025], ["As", 0.375, 0.375, 0.3025], ["As", 0.125, 0.625, 0.3025], ["As", 0.375, 0.875, 0.3025], ["As", 0.625, 0.125, 0.3025], ["As", 0.875, 0.375, 0.3025], ["As", 0.625, 0.625, 0.3025], ["As", 0.875, 0.875, 0.3025], ["Ga", 0.0, 0.0, 0.2593], ["Ga", 0.25, 0.25, 0.2593], ["Ga", 0.0, 0.5, 0.2593], ["Ga", 0.25, 0.75, 0.2593], ["Ga", 0.5, 0.0, 0.2593], ["Ga", 0.75, 0.25, 0.2593], ["Ga", 0.5, 0.5, 0.2593], ["Ga", 0.75, 0.75, 0.2593], ["As", 0.125, 0.375, 0.2161], ["As", 0.375, 0.125, 0.2161], ["As", 0.125, 0.875, 0.2161], ["As", 0.375, 0.625, 0.2161], ["As", 0.625, 0.375, 0.2161], ["As", 0.875, 0.125, 0.2161], ["As", 0.625, 0.875, 0.2161], ["As", 0.875, 0.625, 0.2161], ["Ga", 0.0, 0.25, 0.1729], ["Ga", 0.25, 0.0, 0.1729], ["Ga", 0.0, 0.75, 0.1729], ["Ga", 0.25, 0.5, 0.1729], ["Ga", 0.5, 0.25, 0.1729], ["Ga", 0.75, 0.0, 0.1729], ["Ga", 0.5, 0.75, 0.1729], ["Ga", 0.75, 0.5, 0.1729], ["As", 0.125, 0.125, 0.1296], ["As", 0.375, 0.375, 0.1296], ["As", 0.125, 0.625, 0.1296], ["As", 0.375, 0.875, 0.1296], ["As", 0.625, 0.125, 0.1296], ["As", 0.875, 0.375, 0.1296], ["As", 0.625, 0.625, 0.1296], ["As", 0.875, 0.875, 0.1296], ["Ga", 0.9953, 0.0012, 0.0861], ["Ga", 0.2606, 0.2471, 0.0865], ["Ga", 0.0031, 0.4961, 0.0911], ["Ga", 0.2502, 0.7552, 0.0834], ["Ga", 0.4984, 0.0014, 0.083], ["Ga", 0.751, 0.2514, 0.0861], ["Ga", 0.4949, 0.4996, 0.0843], ["Ga", 0.7444, 0.7565, 0.0866], ["As", 0.1311, 0.3789, 0.0507], ["As", 0.3838, 0.136, 0.0368], ["As", 0.119, 0.8871, 0.04], ["As", 0.3743, 0.6253, 0.0384], ["As", 0.6258, 0.3701, 0.0401], ["As", 0.8703, 0.1255, 0.0415], ["As", 0.6237, 0.8754, 0.0388], ["As", 0.8754, 0.6187, 0.0511], ["Ga", 0.0207, 0.2419, 0.008], ["Ga", 0.2362, 0.03, 0.9957], ["Ga", 0.0013, 0.7303, 0.0081], ["Ga", 0.2129, 0.519, 0.0011], ["Ga", 0.5413, 0.2296, 0.9888], ["Ga", 0.7358, 0.0149, 0.9953], ["Ga", 0.5259, 0.7246, 0.994], ["Ga", 0.7464, 0.5147, 0.0053], ["O", 0.365, 0.2617, 0.693], ["O", 0.9092, 0.8014, 0.8297], ["O", 0.5466, 0.2843, 0.7424], ["Al", 0.3618, 0.012, 0.6766], ["O", 0.3748, 0.7643, 0.4836], ["Al", 0.5961, 0.1535, 0.5053], ["O", 0.9803, 0.8999, 0.6222], ["O", 0.4768, 0.4871, 0.4834], ["O", 0.4232, 0.7014, 0.9442], ["Al", 0.6664, 0.0397, 0.8351], ["Al", 0.6783, 0.1176, 0.587], ["O", 0.6196, 0.7006, 0.6835], ["O", 0.8198, 0.9725, 0.9504], ["Al", 0.2892, 0.5393, 0.711], ["O", 0.0487, 0.4555, 0.4744], ["Al", 0.4393, 0.9921, 0.772], ["O", 0.2749, 0.0083, 0.7881], ["O", 0.3864, 0.6306, 0.5497], ["O", 0.107, 0.1398, 0.4421], ["O", 0.5751, 0.2299, 0.5961], ["O", 0.9766, 0.0611, 0.5651], ["O", 0.0299, 0.366, 0.97], ["O", 0.5771, 0.3433, 0.6646], ["O", 0.7023, 0.3651, 0.8755], ["Si", 0.2391, 0.2712, 0.7172], ["O", 0.8032, 0.0165, 0.8157], ["O", 0.3787, 0.877, 0.5659], ["O", 0.4344, 0.099, 0.913], ["O", 0.8344, 0.8577, 0.4554], ["Al", 0.5979, 0.426, 0.905], ["Si", 0.1654, 0.9096, 0.7915], ["O", 0.2758, 0.8833, 0.6799], ["O", 0.5693, 0.9357, 0.858], ["O", 0.5197, 0.8909, 0.9366], ["O", 0.7804, 0.0636, 0.6191], ["Al", 0.7576, 0.6391, 0.9348], ["Al", 0.5957, 0.3837, 0.6129], ["O", 0.0083, 0.2343, 0.5092], ["O", 0.7937, 0.7524, 0.896], ["O", 0.2633, 0.5689, 0.7617], ["Si", 0.1563, 0.6369, 0.7837], ["O", 0.3116, 0.4604, 0.6141], ["O", 0.967, 0.28, 0.6826], ["Al", 0.9403, 0.3631, 0.4988], ["O", 0.0704, 0.107, 0.6368], ["O", 0.1062, 0.5835, 0.8258], ["Si", 0.2203, 0.3745, 0.5909], ["O", 0.3849, 0.076, 0.6307], ["O", 0.0563, 0.8097, 0.9114], ["Si", 0.0213, 0.1514, 0.68], ["O", 0.2493, 0.7466, 0.6165], ["O", 0.0995, 0.1972, 0.8248], ["O", 0.8885, 0.4338, 0.5393], ["O", 0.5003, 0.4179, 0.5609], ["O", 0.6399, 0.1357, 0.4521], ["Si", 0.4869, 0.3355, 0.7012], ["O", 0.2015, 0.0543, 0.9], ["O", 0.6833, 0.9369, 0.6804], ["Si", 0.7722, 0.0077, 0.7117], ["Al", 0.9759, 0.5346, 0.8473], ["O", 0.9416, 0.3833, 0.8333], ["Si", 0.5445, 0.8134, 0.8318], ["Al", 0.1523, 0.2966, 0.9415], ["O", 0.9687, 0.0213, 0.4881], ["O", 0.375, 0.6617, 0.68], ["O", 0.1747, 0.6579, 0.6881], ["Al", 0.7376, 0.7645, 0.5658], ["O", 0.7107, 0.1252, 0.7279], ["O", 0.6712, 0.6526, 0.9825], ["O", 0.5581, 0.0161, 0.5792], ["O", 0.5403, 0.9487, 0.4815], ["Al", 0.9624, 0.898, 0.7244], ["O", 0.5186, 0.3393, 0.9455], ["Al", 0.1904, 0.4491, 0.4955], ["Al", 0.5681, 0.0262, 0.9154], ["O", 0.8344, 0.5883, 0.839], ["Si", 0.78, 0.5023, 0.5582], ["Si", 0.5665, 0.429, 0.5166], ["O", 0.2564, 0.4225, 0.9581], ["O", 0.0996, 0.936, 0.8359], ["O", 0.0542, 0.3098, 0.8978], ["Al", 0.9286, 0.9516, 0.8347], ["Si", 0.3825, 0.8459, 0.9343], ["O", 0.8107, 0.4908, 0.9525], ["Si", 0.0319, 0.6495, 0.703], ["O", 0.1993, 0.7655, 0.5388], ["O", 0.8183, 0.9073, 0.7414], ["O", 0.284, 0.2633, 0.9118], ["Al", 0.3752, 0.3808, 0.9272], ["O", 0.2979, 0.2515, 0.5758], ["Si", 0.5107, 0.8841, 0.5822], ["Si", 0.7995, 0.7241, 0.844], ["O", 0.6173, 0.0997, 0.9678], ["O", 0.0433, 0.6357, 0.7522], ["O", 0.4433, 0.4767, 0.7069], ["Si", 0.0759, 0.1242, 0.4905], ["Al", 0.8377, 0.9274, 0.6096], ["O", 0.6759, 0.5186, 0.5227], ["Al", 0.052, 0.4012, 0.6672], ["Al", 0.8973, 0.8621, 0.9209], ["Al", 0.0354, 0.6619, 0.9305], ["O", 0.2359, 0.5992, 0.4825], ["O", 0.9242, 0.9867, 0.8878], ["O", 0.6175, 0.3057, 0.5009], ["O", 0.4725, 0.7171, 0.8571], ["Al", 0.8341, 0.1119, 0.9072], ["O", 0.2632, 0.2615, 0.7648], ["O", 0.1502, 0.1622, 0.7049], ["O", 0.2681, 0.3145, 0.4811], ["O", 0.6752, 0.7569, 0.8235], ["O", 0.7386, 0.8061, 0.6198], ["O", 0.1108, 0.6332, 0.9775], ["O", 0.1778, 0.9585, 0.5873], ["Al", 0.5135, 0.5923, 0.674], ["O", 0.2989, 0.8419, 0.8948], ["O", 0.6063, 0.6994, 0.4591], ["O", 0.521, 0.8369, 0.629], ["O", 0.7316, 0.428, 0.5961], ["O", 0.1904, 0.4041, 0.7015], ["O", 0.1898, 0.4339, 0.547], ["O", 0.9899, 0.5394, 0.9023], ["O", 0.9767, 0.7757, 0.6941], ["O", 0.8161, 0.8931, 0.5548], ["Si", 0.0515, 0.0085, 0.6023], ["O", 0.8841, 0.1976, 0.8602], ["Al", 0.7903, 0.3125, 0.8378], ["O", 0.987, 0.5352, 0.6794], ["Al", 0.2382, 0.1653, 0.8043], ["O", 0.2043, 0.7739, 0.7902], ["Al", 0.1611, 0.9093, 0.887], ["O", 0.1095, 0.3593, 0.6202], ["O", 0.144, 0.1662, 0.9769], ["Al", 0.4205, 0.5292, 0.587], ["O", 0.906, 0.7276, 0.9582], ["O", 0.6293, 0.5799, 0.9097], ["Si", 0.2686, 0.75, 0.6654], ["O", 0.0673, 0.9415, 0.7585], ["O", 0.8556, 0.2357, 0.939], ["O", 0.4332, 0.0271, 0.7216], ["O", 0.7199, 0.2604, 0.7954], ["O", 0.199, 0.0982, 0.513], ["O", 0.6862, 0.0945, 0.8872], ["O", 0.3405, 0.1641, 0.843], ["Si", 0.2451, 0.839, 0.5787], ["Si", 0.0103, 0.265, 0.8532], ["O", 0.5308, 0.5413, 0.6242], ["O", 0.7294, 0.1111, 0.5339], ["O", 0.4427, 0.4786, 0.8936], ["O", 0.4813, 0.8568, 0.7906], ["Al", 0.4838, 0.6304, 0.8986], ["Al", 0.4368, 0.1524, 0.5886], ["Si", 0.2987, 0.6836, 0.5173], ["Al", 0.3013, 0.2084, 0.5224], ["Si", 0.6366, 0.1931, 0.7636], ["Al", 0.8657, 0.0248, 0.5312], ["O", 0.923, 0.0455, 0.6969], ["O", 0.4472, 0.1537, 0.5287], ["O", 0.813, 0.6381, 0.5662], ["O", 0.5663, 0.0901, 0.7917], ["Al", 0.9166, 0.3787, 0.9333], ["O", 0.3087, 0.9023, 0.9719], ["Si", 0.3161, 0.1343, 0.8899], ["O", 0.8587, 0.3544, 0.4515], ["Al", 0.5295, 0.801, 0.4931], ["Si", 0.6416, 0.8166, 0.6573], ["O", 0.5862, 0.7972, 0.5482]]}, "definitions": "The barrier for holes is the channel's valence edge less the insulator's, and that for electrons is the insulator's conduction edge less the channel's. By our own rule, the glass's valence edge passes over one filled level for every 20 anions, which in oxides usually puts it 0.2 to 0.7 eV under the highest, and with nitrogen can put it further. Its conduction edge passes over up to as many empty levels that are spread over fewer than ten atoms.", "run_times": ["r²SCAN and HSE06 on the channel's crystal in our DFT code (8 atoms): 46 s on 16 vCPUs (Intel Xeon).", "melt, quench and vibrations of the glass with PET-MAD, 6 runs (116 atoms): 2,317 to 2,415 s each on 4 vCPUs (AMD EPYC).", "r²SCAN relaxation of the glass in our DFT code, 6 runs (116 atoms): 118 to 211 s each on 16 vCPUs (AMD EPYC, Intel Xeon).", "levels of the glass in our DFT code, once with HSE06 and twice with dielectric-dependent PBE0, 6 runs (116 atoms): 167 to 314 s each on 16 vCPUs (AMD EPYC, Intel Xeon).", "melt and quench of the insulator on the channel with PET-MAD, 10 runs (254 atoms): 567 to 1,715 s each on 16 vCPUs (AMD EPYC, Intel Xeon).", "r²SCAN relaxation of the stack in our DFT code, 10 runs (254 atoms): 261 to 694 s each on 16 vCPUs (Intel Xeon)."]}